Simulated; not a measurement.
{"formula": "LiLaBi2", "space_group": "P4/nmm", "property": "orbital make-up of the electronic states", "method": {"name": "r²SCAN+rVV10, with Löwdin's projections of the states", "program": "our DFT code", "known_error": "In our tests on 61 crystals, our DFT code and VASP agreed within 0.05 eV on a centre and 1 point on a share nine times in ten, but another choice of orbitals often changes a share by 10 to 60% of itself, and typically moves a centre by 0.1 eV, or by 0.3 for an early metal's d and 0.7 for a metal's p."}, "notes": ["Our DFT code projects the states on free atoms' orbitals, made orthogonal by Löwdin's method, and our own script averages over energy, so counts and shares are approximate.", "A shell's centre is the mean energy of the middle 80% of its filled states, over all its element's atoms, and its marks are the means around their 10% and 90% points. Its count includes its share of the bonds, so a formally empty shell has one too.", "Energies are from the Fermi level, and states are counted down to −12 eV, or −17 for La 5d, Bi 6s and Bi 6p. A shell may have gaps between its marks, so its centre is a mean and needn't be a level. Weight in a distant band can pull a mark far out, and the centre too.", "Densities of states are of both spins, and are converged to about 5%, except beside narrow peaks and in dips. Those at the Fermi level are averaged over about 0.1 eV, so beside a steep edge they take in its tail.", "The rest of the states lies in shells that aren't named, such as most elements' outer s, or in no orbital, as between the atoms. Most metals' empty p shells aren't projected on, so their neighbours' counts and shares take in part of that weight.", "The d shell of La is wide enough to take in part of the neighbours' states, so its weight in the filled states and at the Fermi level can be too high.", "The f shell of La is empty in the free atom, so its count is mixed in from other states, and its weight in the filled states and at the Fermi level depends much on the projection.", "These states are calculated without spin–orbit coupling, which would split Bi 6p."], "structure": {"origin_choice": 2, "cell": {"a": 4.498, "c": 11.16}, "sites": [["Li", "2a", 0.75, 0.25, 0], ["La", "2c", 0.25, 0.25, 0.2583], ["Bi", "2b", 0.75, 0.25, 0.5], ["Bi", "2c", 0.25, 0.25, 0.8412]], "relaxed_in": "r²SCAN+rVV10", "starting_structure": "a calculated one from the Materials Project"}, "values": {"filled_shells": {"La 5d": {"electrons_per_atom": 2.1, "centre_eV": null, "lower_mark_eV": null, "upper_mark_eV": -0.5}, "La 4f": {"electrons_per_atom": 0.2, "centre_eV": -0.97, "lower_mark_eV": -3.6, "upper_mark_eV": -0.2}, "Bi 6s": {"electrons_per_atom": 1.7, "centre_eV": -10.3, "lower_mark_eV": -11.8, "upper_mark_eV": -8.1}, "Bi 6p": {"electrons_per_atom": 3.6, "centre_eV": -1.81, "lower_mark_eV": -3.7, "upper_mark_eV": -0.5}}, "states_at_the_fermi_level_per_eV_per_atom": 0.32, "mean_states_per_eV_per_atom_in_ranges_from_the_fermi_level": {"−1.5 to 0 eV": 0.77, "−0.3 to 0 eV": 0.42, "0 to 0.3 eV": 0.15, "0 to 1.5 eV": 0.16}, "shares_at_the_fermi_level_percent": {"Bi 6p": 72, "La 5d": 17, "La 4f": 6, "Bi 6s": 2, "the rest": 3}, "states_at_the_fermi_level_per_eV_per_atom_of_its_element": {"La 5d": 0.21, "La 4f": 0.081, "Bi 6s": 0.013, "Bi 6p": 0.46}}, "ground_state": {"method": "r²SCAN+rVV10", "program": "our DFT code", "energy_above_hull_meV_per_atom": 0, "magnetic_order": "none"}, "notes_on_the_results": {"notes": ["Part of La 5d lies far down, among the s bands, which pull its lower mark down to −7.3 eV, and can pull its centre too, which comes out at −1.78 eV, so neither is given as a value.", "Within 1.5 eV of the Fermi level the density of states, per eV and atom and averaged over about 0.1 eV, is highest (1.14) at −1.15 eV. It stays above half of that from −2.12 to −0.53 eV, which reaches beyond those 1.5 eV. Within 1.5 eV of the Fermi level it is lowest (0.12) at +0.65 eV."]}, "run_times": {"this_property": ["Our DFT code, r²SCAN+rVV10 single point with density of states (8 atoms, 256 k-points, 1,350-point k-mesh for the density of states): 16 s on 16 vCPUs (AMD EPYC)."]}}